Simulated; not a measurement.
{"formula": "RbCuZrSe3", "space_group": "Cmcm", "property": "relaxed structure and ground state", "method": {"name": "PBEsol", "program": "VASP 6.6.1", "in_general": "The crystal is relaxed with density functional theory in VASP, a plane-wave PAW code, using PBEsol, a GGA functional, with spin. DFT starts from a learned potential's guess (PET-MAD or PET-OMat) where that lies near the starting structure, and from the starting structure too where the guess goes far. A few collinear magnetic orders are tried wherever a moment survives, and the relaxation keeps the starting symmetry unless such an order lowers it. All this is at 0 K, for perfectly ordered crystals, without zero-point energy, spin–orbit coupling, a Hubbard U or long-range dispersion forces. VASP gives the energies, forces and stresses, and our own optimiser moves the atoms and the cell, with the stress corrected for the finite cutoff."}, "structure": {"cell": {"a": 3.86, "b": 15.178, "c": 10.075}, "sites": [["Rb", "4c", 0, 0.2523, 0.25], ["Cu", "4c", 0, 0.5311, 0.25], ["Zr", "4a", 0, 0, 0], ["Se", "4c", 0, 0.9346, 0.25], ["Se", "8f", 0, 0.3806, 0.5533]], "relaxed_in": "PBEsol", "starting_structure": "a calculated one from the Alexandria database", "before_relaxation": {"space_group": "Cmcm", "cell": {"a": 3.933, "b": 15.591, "c": 10.269}, "sites": [["Rb", "4c", 0, 0.2526, 0.25], ["Cu", "4c", 0, 0.5312, 0.25], ["Zr", "4a", 0, 0, 0], ["Se", "4c", 0, 0.9361, 0.25], ["Se", "8f", 0, 0.3829, 0.5531]]}}, "values": {"volume_Å3_per_atom": 24.6, "density_g_per_cm3": 5.37, "formation_energy_eV_per_atom": -1.139, "band_gap_eV": 0.16, "least_direct_gap_eV": 0.16, "magnetic_order": "none"}, "notes_on_the_results": {"notes": ["Relaxed RbCuZrSe₃: space group Cmcm, 12 atoms in the primitive cell, 24.60 Å³ per atom, 5.37 g/cm³", "Neighbours: Rb has 8 Se (2 at 3.37, 4 at 3.42 and 2 at 3.62 Å). Cu has 4 Se (2 at 2.39 and 2 at 2.42 Å) and 4 Zr at 3.21 Å [CuSe₄ tetrahedron, angles 106 to 112°]. Zr has 6 Se (4 at 2.70 and 2 at 2.71 Å) and 4 Cu at 3.21 Å [ZrSe₆ octahedron, angles 86 to 94°]. Se1 has 2 Cu at 2.42 Å (106° apart), 2 Zr at 2.71 Å and 2 Rb at 3.37 Å. Se2 has 1 Cu at 2.39 Å, 2 Zr at 2.70 Å and 3 Rb (2 at 3.42 and 1 at 3.62 Å). The shortest Rb–Rb distance is 3.86 Å, Cu–Cu 3.86 Å, Zr–Zr 3.86 Å and Rb–Cu 3.87 Å.", "Formation energy: −1.139 eV per atom, from bcc Rb (space group Im-3m), fcc Cu (space group Fm-3m), hcp Zr (space group P6_3/mmc) and trigonal Se (space group P3_121).", "Magnetism: no moments survive from a start with parallel spins.", "Band gap (PBEsol): 0.16 eV, direct, at Γ."]}, "run_times": {"this_calculation": ["The learned potential PET-MAD, first guess at the structure, which DFT may not use (12 atoms): 10 s on 4 vCPUs (Intel Xeon).", "VASP, PBEsol single point, 2 runs (12 atoms): 52 s (20 k-points, spin-polarised, light settings) and 76 s (80 k-points) on 16 vCPUs (AMD EPYC).", "The learned potential PET-OMat, finite-difference Hessian to precondition DFT's relaxation (12 atoms): 8 s on 4 vCPUs (Intel Xeon).", "VASP, PBEsol relaxation (12 atoms, 48 k-points, 3 steps): 91 s on 16 vCPUs (AMD EPYC).", "VASP, PBEsol single point with band energies (12 atoms, 80 k-points, bands at 107 k-points): 2.8 min on 16 vCPUs (AMD EPYC).", "Together these used 1.7 vCPU-hours."]}}